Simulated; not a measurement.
{"formula": "Y3AgAl3Sn2", "space_group": "P-62m", "property": "Bader charges", "method": {"name": "r²SCAN, with Bader's analysis of the density", "program": "our DFT code", "known_error": "In our tests on over 100 crystals, our DFT code's and VASP's mean charges of an element differed by 0.01 e in the median, and by about 0.3 e at most, in perchlorates, where our DFT code's match a calculation with all the electrons."}, "notes": ["A Bader charge is not an oxidation state: in a salt it's usually smaller, and in an alloy it also counts how the atoms share the space.", "Our own script averages the atoms' charges, and gives any maximum of the density on a bond between two like atoms of a non-metal or metalloid to those atoms.", "Electrons between the atoms, as in an electride, count as an atom's unless the density has a maximum there.", "The values leave out spin–orbit coupling."], "values": {"mean_charges_e": {"Y": 1.56, "Ag": -1.82, "Al": 0.35, "Sn": -1.95}, "mean_basin_volumes_Å3": {"Y": 17.0, "Ag": 27.4, "Al": 17.8, "Sn": 35.5}}, "structure": {"cell": {"a": 7.303, "c": 4.389}, "sites": [["Y", "3f", 0.4014, 0, 0], ["Ag", "1a", 0, 0, 0], ["Al", "3g", 0.7722, 0, 0.5], ["Sn", "2d", "1/3", "2/3", 0.5]], "relaxed_in": "r²SCAN", "starting_structure": "a calculated one from the Alexandria database"}, "ground_state": {"method": "r²SCAN", "program": "our DFT code", "energy_above_hull_meV_per_atom": 36, "magnetic_order": "none"}, "run_times": {"this_property": ["Our DFT code, r²SCAN single point with Bader charges (9 atoms, 539 k-points): 20 s on 4 vCPUs (AMD EPYC)."]}}